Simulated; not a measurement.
{"formula": "RhSF", "space_group": "P3m1", "property": "point defect", "of": {"defect": "interstitial H"}, "method": {"name": "HSE06 supercell at one k-point, with the atoms held where r²SCAN+rVV10 left them after a search in PBEsol, and corrected for its size", "program": "VASP 6.6.1, with our DFT code for the band gap and the permittivities, and pydefect 0.10.1 for the correction"}, "notes": ["Charges from +1 to −1 were calculated, in a supercell of 54 atoms whose images lie 9.8 Å apart. There, at one mean-value k-point, away from Γ, VASP relaxed twelve defect structures with PBEsol, and then, with r²SCAN+rVV10, the best at each charge that the defect held. A relaxation stops, often at its first step in the second functional, once it is predicted to gain under 4 meV more in the first or 8 meV in the second, and that gain is counted. One that runs out of steps may have up to 50 meV left. The size correction (after Kumagai and Oba) uses a static permittivity of 5.0 to 17.5 by axis.", "Only its likeliest places were calculated, so a lower one may have been missed. Only the nearest neighbours are listed, so longer bonds may be left out.", "The remaining notes are on the crystal's structure and ground state.", "In our tests on compounds of Rh, Ir, Pd, Pt or Au with oxygen or a halogen, the gap in r²SCAN+rVV10 was typically 30 to 50% narrower than HSE06's, which may itself be too wide."], "caution": "Some of these results are doubtful; see the notes after them.", "structure": {"cell": {"a": 3.276, "c": 4.817}, "sites": [["Rh", "1a", 0, 0, 0], ["S", "1b", "1/3", "2/3", 0.2467], ["F", "1c", "2/3", "1/3", 0.7524]], "relaxed_in": "r²SCAN+rVV10", "starting_structure": "a guess, made by putting other elements into another crystal's structure, and relaxing or resizing it with learned potentials"}, "values": {"host_band_gap_eV": 2.05, "stable_charges": null, "transition_levels": [{"charges": "+1/0", "above_valence_band_eV": null, "below_conduction_band_eV": null}, {"charges": "0/-1", "above_valence_band_eV": null, "below_conduction_band_eV": null}]}, "ground_state": {"method": "r²SCAN+rVV10", "program": "our DFT code", "energy_above_hull_meV_per_atom": 0, "magnetic_order": "none"}, "notes_on_the_results": {"notes": ["VASP then ran HSE06 on four of the defect's structures and on the perfect cell, with the atoms held. Those are the states that were stable in r²SCAN or might become so, and the hybrid hasn't tested any other charge. The valence-band top is the perfect cell's highest level, moved by r²SCAN's step from its k-point to the true top, and the gap of 2.0 eV is HSE06's by our DFT code.", "As the Fermi level rises through the gap, the defect's charge seems to go from +1 to 0, then −1. (+1/0) isn't settled: at a charge of 0, the study in r²SCAN, with self-interaction taken out, traps its electron, and the hybrid binds it less than that study does, and by under 0.6 eV if at all, on a structure from that study. Whatever that state's energy, the charges +1 and −1 cross 1.84 eV above the valence-band top and 0.20 eV below the conduction-band bottom, so the donor level is at least that deep. (0/−1) isn't settled: at a charge of 0, the study in r²SCAN, with self-interaction taken out, traps its electron, and the hybrid binds it less than that study does, and by under 0.6 eV if at all, on a structure from that study. The charge of −1 may not be stable at all, since the state at a charge of 0 may lie lower.", "Counting from the valence-band top, the study from r²SCAN+rVV10's energies, in the same gap, has (+1/0) at 1.68 eV; (0/−1) at 1.86 eV. That study's energy at a charge of 0 isn't plain r²SCAN's, whose self-interaction tends to spread a carrier. The trapped electron's energy is taken from its orbital, as calculated in the same structure without that carrier. Not all of that study's levels are settled.", "At a charge of +1, it has 1 S at 1.37 Å. At a charge of −1, it has 2 Rh at 1.74 to 1.79 Å and 1 F at 1.82 Å, and one F atom has moved 1.0 Å away from it.", "With self-interaction taken out, the study in r²SCAN traps an electron 0.37 eV from the conduction-band bottom, at a charge of 0. Methods can differ by half an eV or more on such a carrier, even on one structure.", "These further numbers aren't settled. A state at a charge of 0 isn't counted, since a carrier is bound less than in r²SCAN with its self-interaction taken out. If it is counted, then by HSE06's own states, at +1, 0 and −1, (+1/0) lies 0.30 eV below the conduction-band bottom, and (0/−1) lies 0.11 eV below the conduction-band bottom."], "on_the_method": {"known_error": "This sort of defect wasn't checked systematically, but donors' levels deeper than 0.1 eV were 0.3 eV from measured ones on average, and anion vacancies' 0.5 eV."}}, "run_times": {"this_property": ["Our DFT code, r²SCAN single point, 2 runs (3 atoms): 3 s (972 k-points) and 4 s (240 k-points) on 4 vCPUs.", "Our DFT code, r²SCAN single point with band energies, 3 runs (3 atoms, 240 k-points): from 3 s (bands at 17 k-points) to 6 s (bands at 193 k-points) on 4 vCPUs (AMD EPYC), summing to 13 s.", "Our DFT code, HSE06 single point with band energies (3 atoms, 384 k-points, bands at 3 k-points): 14 s on 16 vCPUs (Intel Xeon).", "Our DFT code, r²SCAN single point with band energies (3 atoms, 450 k-points, bands at 4 k-points): 7 s on 4 vCPUs (Intel Xeon).", "Our DFT code, r²SCAN DFPT Γ-point phonons, permittivity and Born charges with their ground state (3 atoms, 384 k-points, further k-points of its own for the field's response): 19 s on 4 vCPUs (Intel Xeon).", "pydefect, finite-size charge corrections, 21 runs: 1 to 3 s each on 4 vCPUs, summing to 43 s.", "Its runs, timed or not, include those on the perfect crystal, and the semilocal search for the defect's structures."]}}